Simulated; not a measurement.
{"what": "Decomposition of IrH(CO)4 in the gas", "formula": "IrC4HO4", "about": "The first step by which one uncharged molecule falls into two, in the gas, which competes with atomic layer deposition. Routes of several steps, chains of radicals, reactions between molecules and those on surfaces weren't searched, and any of them can be far faster. The molecule is a precursor, a co-reactant or a possible by-product of a cycle that deposits a conductor, and may never have been made. Formulas show which atoms are joined, and no multiple bonds.", "method": {"program": "The DFT code, in Gaussian basis sets, with all electrons and scalar relativity (X2C), but for the values that are marked as in plane waves.", "search": "The learned potential OrbMol-v2 searched each species' shapes, conformers and spins. It also ranked the breaking of every bond outside a ring, and the usual eliminations, in which an atom or group moves through a ring of up to six to another that then leaves. It sought the saddles of up to six with low products. DFT followed the loss of each ligand from a metal, and what the potential found likeliest of the rest. Retro-ene steps, those that break two bonds of a ring, and most within one alkyl group weren't searched.", "structures": "The lowest few forms of each low spin, and the saddles, were relaxed in PBE0-D3(BJ), which also gave the harmonic vibrations. That used x2c-TZVPPall on C and H, and the energies' basis on other atoms.", "energies": "Single points on those structures, each with a search for lower electronic states, in x2c-TZVPPall (quadruple zeta from K on) with added diffuse functions, and with no counterpoise correction. Open shells are unrestricted, and so is a singlet where that lowers it. Each species has the spin that is lowest in ωB97M-V, which is the main method, and a saddle has the molecule's. ωB97M(2) is a double hybrid, which can fail badly for a partly filled d shell.", "CCSD(T)": "On restricted Hartree–Fock orbitals, in x2c-TZVPPall, plus MP2's change on going to x2c-QZVPPall with added diffuse functions. Hf to Hg instead have cc-pwCVTZ-PP and cc-pwCVQZ-PP, with core potentials. The valence is correlated, with any shells just under it. It isn't extrapolated to a complete basis.", "plane_waves": "Four functionals that are used on metals' surfaces are shown for comparison, and enter no rate. They are PAW single points on the same structures and spins, with 10 Å or more between periodic images, and cutoffs centred on 510 or 570 eV. RPBE has no dispersion, and optB88-vdW is close kin to rev-vdW-DF2, so their agreement shows little.", "thermal_terms": "An ideal gas of rigid rotors with unscaled harmonic vibrations, in one conformer. The entropy of modes under about 100 cm⁻¹ is damped by Grimme's formula. All the methods share these terms, and the spin–orbit shift.", "charges_and_bond_orders": "Intrinsic charges come from the DFT code's own form of intrinsic atomic orbitals, and bond orders are Wiberg–Mayer indices in similar orbitals.", "rates": "A channel with a saddle has transition-state theory's rate, with no tunnelling. One without is a rough ceiling, as no path was calculated: the equilibrium constant, times the rate at which its products would rejoin at every collision of hard spheres 5 Å across. That ceiling and kT/h cap every channel. A barrier to rejoining, a change of spin or the need to line up can make the real rate lower by powers of ten. Each is then slowed to 100 Pa of N2 by Lindemann and Hinshelwood's formula, with strong collisions and harmonic states. They're forward rates alone, and an error of 10 kJ/mol changes one 8-fold at 300 °C. The shared entropies' error can be tenfold too, and isn't in the spread."}, "check_against_measurements": "On 25 measured binding enthalpies of neutral ligands (mostly CO on transition metals, and amines and ethers on group 13), ωB97M-V is off by a mean of 13 kJ/mol (12%), and misses the marks that were set beforehand. On 30 measured transition metals' bond enthalpies (nearly all to F, Cl or methyl, and none of them to Zr or Hf), ωB97M-V is off by a mean of 18 kJ/mol (4.8%), and passes the marks that were set beforehand. Those had too few cases like this molecule's fastest channel to check it. Against 5 measured rates of silanes' and aluminium alkyls' eliminations at high pressure, the rates were off by a mean factor of 18.1 in ωB97M-V, 19.8 in PBE0-D3(BJ) and 86.0 in r²SCAN-D4. As free-energy barriers, in ωB97M-V, 8 differences between them of over 0.2 eV (0.68 on average) were 29% off, and 100% had the right sign. So ωB97M-V missed our pass mark (tenfold, with differences under 50% off and 85% right in sign). No transition metal's rate was checked, nor the slowing at low pressure.", "searched": {"starts_of_the_molecule": 26, "channels_ranked_by_the_learned_potential": 4, "saddles_sought": 0, "saddles_that_it_found": 0}, "channels": [{"reaction": "IrH(CO)4 → IrH(CO)3 + CO", "how": "a ligand leaves the metal", "products_less_the_molecule": {"enthalpy_at_298_K_kJ_per_mol": {"ωB97M-V": 99.6, "PBE0-D3(BJ)": 120.8, "r²SCAN-D4": 129.1, "ωB97M(2)": 108.7, "CCSD(T)": 92.7}, "agreement": "They agree on its sign, and span 36 kJ/mol, or 36% of ωB97M-V's.", "the_same_in_plane_waves": {"rev-vdW-DF2": 113.4, "r²SCAN+rVV10": 127.6, "optB88-vdW": 104.7, "RPBE": 89.7}, "spin–orbit_shift_within_those_kJ_per_mol (self-consistent two-component PBE0's)": 0.5, "PBE0-D3(BJ)_entropy_at_298_K_and_1_bar_J_per_mol_K": 166}, "ceiling_on_the_forward_rate_at_300_°C": {"log10_per_s_in_100_Pa_of_N2": {"ωB97M-V": 5.4, "PBE0-D3(BJ)": 4.6, "r²SCAN-D4": 4.2, "ωB97M(2)": 5.0, "CCSD(T)": 5.6}, "in_ωB97M-V": {"at_high_pressure": {"log10_per_s": 9.6, "Arrhenius_energy_kJ_per_mol": 99, "log10_of_the_prefactor_per_s": 18.6}, "log10_of_the_share_of_10_Pa_of_this_reactant_that_this_step_alone_would_split_at_equilibrium": 0.0}}}, {"reaction": "IrH(CO)4 → Ir(CO)4 + H", "how": "a ligand leaves the metal", "products_less_the_molecule": {"enthalpy_at_298_K_kJ_per_mol": {"ωB97M-V": 313.1, "PBE0-D3(BJ)": 293.7, "r²SCAN-D4": 296.7, "ωB97M(2)": 317.6, "CCSD(T)": 312.3}, "agreement": "They agree on its sign, and span 24 kJ/mol, or 8% of ωB97M-V's.", "the_same_in_plane_waves": {"rev-vdW-DF2": 296.0, "r²SCAN+rVV10": 295.3, "optB88-vdW": 291.0, "RPBE": 274.0}, "spin–orbit_shift_within_those_kJ_per_mol (self-consistent two-component PBE0's)": 0.4, "PBE0-D3(BJ)_entropy_at_298_K_and_1_bar_J_per_mol_K": 113}, "ceiling_on_the_forward_rate_at_300_°C": {"log10_per_s_in_100_Pa_of_N2": {"ωB97M-V": -12.0, "PBE0-D3(BJ)": -10.2, "r²SCAN-D4": -10.5, "ωB97M(2)": -12.4, "CCSD(T)": -11.9}, "in_ωB97M-V": {"at_high_pressure": {"log10_per_s": -12.0, "Arrhenius_energy_kJ_per_mol": 314, "log10_of_the_prefactor_per_s": 16.6}, "log10_of_the_share_of_10_Pa_of_this_reactant_that_this_step_alone_would_split_at_equilibrium": -9.3}}}], "these_channels_together": {"conditions": "10 Pa of the vapour in 100 Pa of N2. In ωB97M-V at 300 °C the fastest is IrH(CO)4 → IrH(CO)3 + CO, which has only a ceiling. It's for single molecules, with no oligomer counted.", "fastest_of_them_at_300_°C": "the same in every method", "log10_of_the_ceiling_on_the_forward_rate_per_s": {"100 °C": {"ωB97M-V": 2.4, "PBE0-D3(BJ)": 0.5, "r²SCAN-D4": -0.3, "ωB97M(2)": 1.6, "CCSD(T)": 2.9}, "200 °C": {"ωB97M-V": 4.3, "PBE0-D3(BJ)": 3.1, "r²SCAN-D4": 2.6, "ωB97M(2)": 3.8, "CCSD(T)": 4.7}, "300 °C": {"ωB97M-V": 5.4, "PBE0-D3(BJ)": 4.6, "r²SCAN-D4": 4.2, "ωB97M(2)": 5.0, "CCSD(T)": 5.6}, "400 °C": {"ωB97M-V": 6.0, "PBE0-D3(BJ)": 5.4, "r²SCAN-D4": 5.2, "ωB97M(2)": 5.8, "CCSD(T)": 6.1}}, "spread_across_methods_in_powers_of_ten": {"100 °C": 3.2, "200 °C": 2.1, "300 °C": 1.4, "400 °C": 1.0}, "°C_at_which_the_ceiling_on_the_forward_rate_reaches_0.01_per_s": {"ωB97M-V": "under 25", "PBE0-D3(BJ)": 45, "r²SCAN-D4": 60, "ωB97M(2)": "under 25", "CCSD(T)": "under 25"}, "°C_at_which_IrH(CO)4 → IrH(CO)3 + CO_alone_would_split_1%_of_10_Pa_of_its_reactant_at_equilibrium": {"ωB97M-V": 40, "PBE0-D3(BJ)": 105, "r²SCAN-D4": 130, "ωB97M(2)": 65, "CCSD(T)": "under 25"}}, "species": [{"species": "IrH(CO)4", "spin_in_ωB97M-V": "singlet", "spins_relaxed_in_DFT": ["singlet"], "in_PBE0-D3(BJ)": {"ligands": [{"ligand": "CO", "count": 3, "distances_Å": {"Ir–C": [1.923]}, "summed_bond_order": 0.77, "intrinsic_charge_e": -0.17}, {"ligand": "CO", "count": 1, "distances_Å": {"Ir–C": [1.951]}, "summed_bond_order": 0.72, "intrinsic_charge_e": -0.09}, {"ligand": "H", "count": 1, "distances_Å": {"Ir–H": [1.619]}, "summed_bond_order": 0.56, "intrinsic_charge_e": -0.15}], "centre's_charge_e": {"intrinsic": 0.75, "Bader": 0.6}, "dipole_moment_D": 0.58, "highest_filled_level_eV": -7.63, "orbital_gap_eV": 6.43, "zero_point_energy_kJ_per_mol": 108.6, "entropy_at_298_K_J_per_mol_K": 412, "atoms_Å": "Ir 0.000 0.000 0.000; C -1.801 -0.490 -0.462; O -2.877 -0.782 -0.686; C 0.681 0.132 -1.823; O 1.077 0.210 -2.882; C 1.204 -1.375 0.597; O 1.895 -2.186 0.994; C 0.358 1.819 0.511; O 0.553 2.884 0.857; H -0.565 -0.109 1.513"}}, {"species": "IrH(CO)3", "spin_in_ωB97M-V": "singlet", "spins_relaxed_in_DFT": ["singlet", "triplet"], "in_PBE0-D3(BJ)": {"ligands": [{"ligand": "CO", "count": 3, "distances_Å": {"Ir–C": [1.908]}, "summed_bond_order": 0.83, "intrinsic_charge_e": 0.0}, {"ligand": "H", "count": 1, "distances_Å": {"Ir–H": [1.645]}, "summed_bond_order": 0.55, "intrinsic_charge_e": -0.24}], "centre's_charge_e": {"intrinsic": 0.3, "Bader": 0.49}, "atoms_Å": "Ir 0.000 0.000 0.000; C 0.179 -1.114 -1.539; O 0.239 -1.735 -2.484; C -0.481 1.376 1.233; O -0.808 2.218 1.916; C 0.925 -1.131 1.235; O 1.478 -1.801 1.968; H -0.785 0.977 -1.065"}}, {"species": "CO", "spin_in_ωB97M-V": "singlet", "in_PBE0-D3(BJ)": {"bond_lengths_Å": {"C–O": [1.12]}, "atoms_Å": "C 0.000 0.000 0.000; O -1.112 0.001 -0.160"}}, {"species": "Ir(CO)4", "spin_in_ωB97M-V": "doublet", "spins_relaxed_in_DFT": ["doublet"], "in_PBE0-D3(BJ)": {"ligands": [{"ligand": "CO", "count": 4, "distances_Å": {"Ir–C": [1.915]}, "summed_bond_order": 0.83, "intrinsic_charge_e": -0.14}], "centre's_charge_e": {"intrinsic": 0.57, "Bader": 0.58}, "atoms_Å": "Ir 0.000 0.000 0.000; C 1.412 1.080 0.712; O 2.252 1.723 1.134; C 1.216 -1.244 -0.801; O 1.939 -1.984 -1.277; C -1.231 1.466 -0.057; O -1.964 2.337 -0.090; C -1.397 -1.302 0.146; O -2.227 -2.076 0.232"}}, {"species": "H", "spin_in_ωB97M-V": "doublet"}], "relaxed_again_in_plane_waves": {"method": "From the same search, relaxed in rev-vdW-DF2 with the spin held, and with vibrations by finite differences. Its entropy is harmonic, at 1 bar, with softer modes raised to 50 cm⁻¹.", "species": [{"species": "IrH(CO)4", "in_rev-vdW-DF2": {"spin": "singlet", "entropy_at_298_K_J_per_mol_K": 435, "wavenumbers_cm⁻¹_(imaginary_as_negative)": "54 55 76 76 78 292 294 333 380 380 425 467 480 480 504 504 521 772 774 2006 2010 2012 2071 2134"}}]}, "run_times": ["search over shapes, conformers and spins, with the learned potential OrbMol-v2, 4 runs (2 to 10 atoms): 9 to 73 s each on 4 vCPUs (AMD EPYC, Intel Xeon).", "rev-vdW-DF2 relaxations and vibrations in plane waves, in the DFT code (10 atoms): 739 s on 8 vCPUs (AMD EPYC).", "single points in four functionals in plane waves, in the DFT code, 6 runs (1 to 10 atoms): 57 to 174 s each on 8 vCPUs (AMD EPYC).", "PBE0-D3(BJ) relaxations and vibrations, in the DFT code, 2 runs (9 to 10 atoms): 231 to 474 s each on 8 vCPUs (AMD EPYC).", "single points in four functionals, with PBE0's charges and bond orders, in the DFT code, 2 runs (9 to 10 atoms): 83 to 89 s each on 8 vCPUs (AMD EPYC).", "survey of the ways to fall apart, with the learned potential OrbMol-v2 (10 atoms): 33 s on 4 vCPUs (AMD EPYC).", "PBE0 single points without and with spin–orbit coupling, in the DFT code, 5 runs (1 to 10 atoms): 4 to 50 s each on 4 vCPUs (AMD EPYC).", "CCSD(T) in a triple-zeta basis, and MP2 in a quadruple-zeta one, in the DFT code, 2 runs (8 to 10 atoms): 76 to 193 s each on 16 vCPUs (AMD EPYC).", "PBE0-D3(BJ) relaxations and vibrations, in the DFT code, 3 runs (1 to 8 atoms): 3 to 2,046 s each on 4 vCPUs (AMD EPYC).", "single points in four functionals, with PBE0's charges and bond orders, in the DFT code, 3 runs (1 to 8 atoms): 4 to 195 s each on 4 vCPUs (AMD EPYC).", "CCSD(T) in a triple-zeta basis, and MP2 in a quadruple-zeta one, in the DFT code, 2 runs (1 to 2 atoms): 2 to 4 s each on 4 vCPUs (AMD EPYC).", "CCSD(T) in a triple-zeta basis, and MP2 in a quadruple-zeta one, in the DFT code, in which at least one calculation stopped for want of memory (9 atoms): 315 s on 16 vCPUs (AMD EPYC).", "CCSD(T) in a triple-zeta basis, and MP2 in a quadruple-zeta one, in the DFT code (9 atoms): 676 s on 32 vCPUs (AMD EPYC)."]}